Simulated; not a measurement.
{"formula": "Ba6RhAu3", "space_group": "P2_1/c", "property": "orbital make-up of the electronic states", "method": {"name": "r²SCAN, with Löwdin's projections of the states", "program": "our DFT code", "known_error": "In our tests on 61 crystals, our DFT code and VASP agreed within 0.05 eV on a centre and 1 point on a share nine times in ten, but another choice of orbitals often changes a share by 10 to 60% of itself, and typically moves a centre by 0.1 eV, or by 0.3 for an early metal's d and 0.7 for a metal's p."}, "notes": ["Our DFT code projects the states on free atoms' orbitals, made orthogonal by Löwdin's method, and our own script averages over energy, so counts and shares are approximate.", "A shell's centre is the mean energy of the middle 80% of its filled states, over all its element's atoms, and its marks are the means around their 10% and 90% points. Its count includes its share of the bonds, so a formally empty shell has one too.", "Energies are from the Fermi level, and states are counted down to −12 eV, or −17 for Ba 5p. A shell may have gaps between its marks, so its centre is a mean and needn't be a level. Weight in a distant band can pull a mark far out, and the centre too.", "Densities of states are of both spins, and are converged to about 5%, except beside narrow peaks and in dips. Those at the Fermi level are averaged over about 0.1 eV, so beside a steep edge they take in its tail.", "The rest of the states lies in shells that aren't named, such as most elements' outer s, or in no orbital, as between the atoms. Most metals' empty p shells aren't projected on, so their neighbours' counts and shares take in part of that weight.", "The empty d shell of Ba is projected on for the shares, and not for the counts.", "The d shell of Ba is wide enough to take in part of the neighbours' states, so its weight at the Fermi level can be too high.", "These states are calculated without spin–orbit coupling, which would split Au 5d and Ba 5p."], "structure": {"cell": {"a": 7.927, "b": 8.614, "c": 13.699, "beta": 121.97}, "sites": [["Ba", "4e", 0.0893, 0.0559, 0.2412], ["Ba", "4e", 0.2473, 0.6941, 0.0797], ["Ba", "4e", 0.3723, 0.1718, 0.0628], ["Rh", "2a", 0, 0, 0], ["Au", "2d", 0.5, 0, 0.5], ["Au", "4e", 0.3133, 0.1056, 0.7678]], "relaxed_in": "r²SCAN", "starting_structure": "a calculated one from the Alexandria database"}, "values": {"filled_shells": {"Ba 5p": {"electrons_per_atom": 6.0, "centre_eV": -14.21, "lower_mark_eV": -14.5, "upper_mark_eV": -14.0}, "Rh 4d": {"electrons_per_atom": 9.1, "centre_eV": -1.87, "lower_mark_eV": -2.0, "upper_mark_eV": -1.7}, "Au 5d": {"electrons_per_atom": 9.9, "centre_eV": -4.56, "lower_mark_eV": -4.8, "upper_mark_eV": -4.4}}, "states_at_the_fermi_level_per_eV_per_atom": 0.65, "mean_states_per_eV_per_atom_in_ranges_from_the_fermi_level": {"−1.5 to 0 eV": 0.45, "−0.3 to 0 eV": 0.66, "0 to 0.3 eV": 0.69, "0 to 1.5 eV": 1.09}, "shares_at_the_fermi_level_percent": {"Ba 5d": 64, "Rh 4d": 2, "Au 5d": 1, "the rest": 33}, "states_at_the_fermi_level_per_eV_per_atom_of_its_element": {"Ba 5d": 0.69, "Rh 4d": 0.13, "Au 5d": 0.024}}, "ground_state": {"method": "r²SCAN", "program": "our DFT code", "energy_above_hull_meV_per_atom": 18, "magnetic_order": "none"}, "notes_on_the_results": {"notes": ["Within 1.5 eV of the Fermi level the density of states, per eV and atom and averaged over about 0.1 eV, is highest (1.55) at +1.40 eV. Within 1.5 eV of the Fermi level it is lowest (0.015) at −1.15 eV."]}, "run_times": {"this_property": ["Our DFT code, r²SCAN single point with density of states, 2 runs (20 atoms, 60 k-points, 432-point k-mesh for the density of states): 2.1 to 2.2 min each on 16 vCPUs (AMD EPYC).", "Of these, the runs added for the analysis of the shells (methods run: r²SCAN) used 36 vCPU-minutes.", "Of these, the runs added for the analysis of the Fermi level (methods run: r²SCAN) used 33 vCPU-minutes.", "A calculation may also rest on runs that weren't added for it."]}}